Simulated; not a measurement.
{"formula": "Ti3Ni2Al", "space_group": "Pmc2_1", "property": "magnetic ground state among collinear orders", "method": {"name": "r²SCAN", "program": "dft", "known_error": "On metals with no moment on V to Ni or in an f shell in our tests, it told rightly whether a magnet has a net moment or is an antiferromagnet in 4 of 7, gave moments to 7 of 18 that have no magnetic order, and made weak magnets' moments several times too large. Its competing phases and elements may have used any of our builds. Put on one zero, their energies agreed within 0.13 meV per atom in nine of ten, but about one magnetic run in fifty ended in another state."}, "notes": ["The moments are spins alone, and a site's is that within a sphere whose radius is about 0.4 of its atom's shortest bond.", "A label such as Ti1 counts that element's sites, in the structure's order."], "caution": "Some of these results are doubtful; see the notes after them.", "structure": {"cell": {"a": 4.273, "b": 7.247, "c": 5.618}, "sites": [["Ti", "2a", 0, 0.0581, 0], ["Ti", "2a", 0, 0.3365, 0.3371], ["Ti", "2b", 0.5, 0.1719, 0.6784], ["Ni", "2a", 0, 0.337, 0.7649], ["Ni", "2b", 0.5, 0.1551, 0.2629], ["Al", "2b", 0.5, 0.4519, 0.0347]], "relaxed_in": "r²SCAN", "starting_structure": "a calculated one from the Alexandria database"}, "values": {"magnetic_order": "antiferromagnetic", "kind_of_order_is_decided_in_this_method": true, "net_moment_μB_per_formula_unit": 0.0, "site_moments_μB": {"Ti1": [0.47, -0.47], "Ti2": [0.11, -0.11, 0.07, -0.07]}, "list_of_orders": [{"order": "the ground state's order (spins opposed in half of the Ti1–Ti1 pairs at 2.94 Å, all at 4.22 Å and all at 7.30 Å)", "energy_meV_per_magnetic_atom": -2.3}, {"order": "spins opposed in half of the Ti1–Ti1 pairs at 2.94 Å, none at 4.22 Å and none at 7.30 Å (0.2 μB on Ti)", "energy_meV_per_magnetic_atom": -1.8}, {"order": "no moments", "energy_meV_per_magnetic_atom": 0}]}, "ground_state": {"method": "r²SCAN", "program": "dft", "energy_above_hull_meV_per_atom": 87}, "notes_on_the_results": {"notes": ["By their coarse meshes of k-points, the list's energies can be several meV off.", "Spins are opposed in half of the Ti1–Ti1 pairs at 2.93 Å. The spins form (111) layers 1.2 to 1.9 Å apart, two up and two down. Only some starts reach its moments, and DFT often gives such a metal moments that the real one lacks, so this one's may not be real.", "This is the lowest state found from 15 collinear starts. The list's distances and energies, per magnetic atom, are from rougher runs with fewer k-points, on the structure relaxed from parallel spins. With the two compared states relaxed and with the full k-points, this state lies 8.4 meV per magnetic atom below the state without moments. The atoms that count as magnetic here are 1/3 of the Ti."]}}